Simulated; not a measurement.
{"formula": "TiNiIrZn", "space_group": "F-43m", "property": "optical response and colour of a metal", "method": {"name": "r²SCAN", "program": "dft", "known_error": "In our tests on 21 metals, its reflectance near 633 nm missed the measured one by 4 percentage points in the median, but by 19 to 28 in copper, TiN and AuAl₂, and in an earlier test by 38 in VN."}, "notes": ["The spectrum is that of independent particles, without local fields or spin–orbit coupling. The free electrons' damping isn't calculated, but taken as 0.1 eV. The transitions between bands are smeared by 0.1 eV, and their lifetimes, which would smooth peaks and dips, are left out.", "A reflectance is a flat surface's at normal incidence, and the colour is that of its mirror reflection in daylight. They and ε are means over polarisations. The film is free-standing and has that mean ε, and the sunlight is AM1.5G. The sphere is far smaller than the wavelength, and a value for a range is a mean over photon energy. The dip is the lowest clear local minimum from 390 to 750 nm, and its place is only rough.", "These are the figures of the magnetic order that is given, and can change much with that order. The plasma energy and colour can be far off if the moments are false.", "The lowest plasmon is taken as the first energy at which ε₁ rises through zero with an ε₂ under 2, or under 5 if that zero is sharp. The strongest peak of energy loss can lie far higher. Over 8 eV ε₁ often grazes zero, so the plasmon can be many eV wide, and another zero could have counted. Its energy hasn't been tested against measurement."], "caution": "The crystal's structure or ground state is in some doubt; see the notes after the results.", "structure": {"cell": {"a": 5.981}, "sites": [["Ti", "4a", 0, 0, 0], ["Ni", "4c", 0.25, 0.25, 0.25], ["Ir", "4d", 0.75, 0.75, 0.75], ["Zn", "4b", 0.5, 0.5, 0.5]], "relaxed_in": "r²SCAN", "starting_structure": "a calculated one from the Alexandria database"}, "values": {"unscreened_plasma_energy_of_free_electrons_eV": 4.61, "lowest_plasmon_eV": 15.14, "interband_onset_eV": null, "reflectance_percent": {"450 nm": 48, "550 nm": 48, "633 nm": 48, "650 nm": 48}, "permittivity_at_633_nm": {"ε1": 6.4, "ε2": 18}, "dip_in_reflectance": {"wavelength_nm": 520, "reflectance_percent": 48}, "interband_ε2": {"0.5 eV": 54, "0.75 eV": 40, "1 eV": 20, "1.25 eV": 21, "1.5 eV": 21, "2 eV": 18, "3 eV": 22, "5 eV": 9.4}, "colour_CIELAB": {"L*": 75, "a*": 0, "b*": -1, "C*": 1}, "sunlight_absorbed_by_an_opaque_piece_percent": 45, "daylight_through_a_10_nm_film_percent": 23, "absorption_of_a_small_sphere_in_water_um2_per_um3": {"400 to 700 nm": 10, "700 to 1350 nm": 6.0}, "mean_interband_ε2_from_800_to_2500_nm": 30}, "ground_state": {"method": "r²SCAN", "program": "dft", "energy_above_hull_meV_per_atom": 26, "magnetic_order": "ferromagnetic", "kind_of_order_is_decided_in_this_method": false}, "notes_on_the_results": {"notes": ["The mean ε₁ first rises through zero at 1.15 eV, but with an ε₂ of 21 that is too damped to count as a plasmon. The lowest zero that is sharp, or has little loss, is the plasmon at 15.14 eV.", "Up to 8 eV, the mean ε₂ of the transitions between bands has local peaks of 57 at 0.6 eV and 24 at 3.7 eV. It is already over 1 at 0.3 eV, the lowest energy that is looked at, so no onset is given. A clear window, in which it stays under 1 just above the plasmon, is looked for only where the plasmon lies under 5 eV.", "The absorption of a small sphere of it in water has no strong, clear peak between 0.5 and 5 eV, but rises to 54 μm² per μm³ by 5 eV. The sphere's plasmon needs ε₁ near −3.5 and a small ε₂.", "The remaining notes are on the crystal's structure and ground state.", "Another structure of this formula, one from Alexandria in space group I-4m2, lies 26 meV per atom below the crystal.", "The magnetic order is undecided, since the lowest states are too close to rank with confidence. DFT often gives a metal weak moments that the real one lacks, so this one's may not be real."]}, "run_times": {"this_property": ["r²SCAN single point with independent-particle optics (4 atoms, 16×16×16 k-mesh, 64 bands, k·p interpolation between the k-points, spin-polarised): 80 s on 4 vCPUs (AMD EPYC)."]}}